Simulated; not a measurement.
{"formula": "TiTaCr", "space_group": "Imma", "property": "magnetic moments under pressure", "method": {"name": "r²SCAN, from cells of slightly less and more volume with the shape and atoms relaxed, at 0 K", "program": "dft", "known_error": "In our tests of r²SCAN on three strongly magnetic metals, the net moment's fall with pressure was within 12% of the measured one in two of them, but three times too small in YFe₂, and in 29 crystals whose d ln m/d ln V was 1 or more, another meta-GGA found no magnetic order in half, and typically differed by a factor of two in the rest."}, "notes": ["r²SCAN can give V, Cr or Mn moments that are too large, or that the real metal lacks, and may then make it far too soft. In one test, on ten metals in which a third or more of the atoms were of those elements and had at least 1 μB, three bulk moduli were 24 to 43% below the measured ones, and the rest within 18%.", "The values leave out spin–orbit coupling.", "The remaining notes are on the crystal's structure and ground state.", "r²SCAN puts the magnetic metals Cr, Fe and Co too low in energy beside many of their compounds, so one that has been made can seem unstable, most of all where that element is among its competing phases.", "r²SCAN can give a metal moments that are too large, or that the real one lacks, and can choose the wrong order."], "values": {"log_moment_slope_with_log_volume": 6.06, "hydrostatic_bulk_modulus_GPa": 128}, "structure": {"cell": {"a": 4.992, "b": 5.529, "c": 7.092}, "sites": [["Ti", "4e", 0, 0.25, 0.6241], ["Ta", "4a", 0, 0, 0], ["Cr", "4c", 0.25, 0.25, 0.25]], "relaxed_in": "r²SCAN", "starting_structure": "a guess, made by putting other elements into a structure that a learned potential had relaxed, and scaling its cell"}, "ground_state": {"method": "r²SCAN", "program": "dft", "energy_above_hull_meV_per_atom": 186, "magnetic_order": "antiferromagnetic"}, "notes_on_the_results": {"notes": ["With 2% less and more volume (steps of 0.02 in ln V), and the shape and atoms relaxed, in the same magnetic order, the pressure changes by +2.69 and −2.43 GPa, which is a bulk modulus of 128 GPa. Each 1% of volume changes a by 0.35%, b by 0.25% and c by 0.40%.", "The integral of the spin density's size, which is 0.67 μB per atom, changes by −12.54% when squeezed and by +11.72% when stretched, so d ln m/d ln V is 6.06."]}, "run_times": {"this_property": ["r²SCAN relaxation in a fixed cell, 8 runs (6 atoms, 10×10×10 k-mesh, spin-polarised): from 19 s (1 step) to 40 s (2 steps) on 16 vCPUs, summing to 4.0 min."]}}